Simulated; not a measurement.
{"formula": "ErPd2Si2", "space_group": "I4/mmm", "property": "electric field gradients and quadrupole couplings", "method": {"name": "r²SCAN", "program": "our DFT code", "known_error": "In our tests on 74 crystals, 83 quadrupole couplings of various elements lay typically 10% from the measured ones, and within 25% four times in five, though small ones can be far off."}, "notes": ["The gradients are for atoms at rest. Vzz is the tensor's principal value of largest size. A coupling is the size of eQVzz/h, for the isotope's tabulated quadrupole moment Q (Stone, IAEA, INDC(NDS)-0833, 2021).", "The gradient at Pd is what is left of large parts that cancel. In our repeats of gradients over 0.3 × 10²¹ V/m² that passed our other checks, our DFT code's and VASP's sizes differed by over a quarter at 3 of 36 sites of Pd and 12 of 55 of Pt.", "In our tests on five metals of lanthanides with 4f in the core, each relaxed in both codes, our DFT code's and VASP's gradients at atoms other than the lanthanide and Pt differed by up to a quarter, and small ones and their asymmetries by more.", "Any hyperfine field from the 4f moments of Er is left out.", "The remaining notes are on the crystal's structure and ground state.", "Er is calculated as trivalent, with its 4f electrons held in the core, so their moment and levels are left out. Its PAW file is pslibrary's, regenerated with an added f projector that was set by agreement with VASP."], "caution": "Some of these results are doubtful; see the notes after them.", "values": {"sites": {"Er": {"Vzz_1e21_V_per_m2": null}, "Pd": {"Vzz_1e21_V_per_m2": 1.15, "asymmetry": 0.0, "Vzz_axis": "along c", "isotope": "105Pd", "quadrupole_coupling_size_MHz": 18.3, "highest_NQR_line_MHz": 5.5}, "Si": {"Vzz_1e21_V_per_m2": 0.38, "asymmetry": 0.0}}}, "structure": {"cell": {"a": 4.108, "c": 9.902}, "sites": [["Er", "2a", 0, 0, 0], ["Pd", "4d", 0, 0.5, 0.25], ["Si", "4e", 0, 0, 0.3838]], "relaxed_in": "r²SCAN", "starting_structure": "a measured one from the Crystallography Open Database"}, "ground_state": {"method": "r²SCAN", "program": "our DFT code", "energy_above_hull_meV_per_atom": 0, "magnetic_order_without_4f_moments": "none"}, "notes_on_the_results": {"notes": ["In 10²¹ V/m², Vzz comes out as −0.34 (asymmetry 0.00) at Er. That isn't given as a value, since the 4f electrons are frozen as a round shell, which leaves out their own gradient.", "By Löwdin's projections, Pd's d orbitals hold 9.28 electrons, and dxy + dx²−y² − (dxz + dyz)/2 − dz² is +0.02, with z along the axis of Vzz. These counts move charge from anions to cations, so they compare only between sites with like neighbours, and to about 0.03 electron. A positive imbalance makes Vzz more positive, but uneven p orbitals, which aren't counted, often outweigh it.", "At Si, a coarser mesh of k-points may change the gradient by up to a quarter, or by 0.04 × 10²¹ V/m² where it is small."]}, "run_times": {"this_property": ["Our DFT code, r²SCAN single point with electric field gradients, 2 runs (5 atoms): 13 s (2,304 k-points) and 19 s (4,800 k-points) on 4 vCPUs (AMD EPYC).", "Our DFT code, r²SCAN single point (5 atoms, 1,125 k-points): 8 s on 4 vCPUs (AMD EPYC).", "Together these used 2.7 vCPU-minutes."]}}